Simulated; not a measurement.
{"formula": "Sr2TiPt4Sn3", "space_group": "P-4m2", "property": "relaxed structure and formation energy", "method": {"name": "r²SCAN", "program": "our DFT code", "known_error": "On alloys and other crystals with few anions or none in our tests, it missed measured formation enthalpies by 0.05 eV per atom and volumes by 1.5% on average. Its competing phases and elements may have used any of our builds. Put on one zero, their energies agreed within 0.13 meV per atom in nine of ten, but about one magnetic run in fifty ended in another state."}, "notes": ["A learned potential took the relaxation's first steps, and DFT finished it. No distortion of lower symmetry was looked for, except any that an order of spins or orbitals brings, so the crystal may be unstable against one.", "The values with spin–orbit coupling rest on a further run, with no atom moved and the spins started along c. All the others leave it out. In our tests on six compounds, our DFT code and VASP differed by 0.01 eV per atom on average in the coupling's effect on the formation energy.", "The hull is built from a list of measured and predicted phases of these elements, in the same method. Most of those were relaxed by a learned potential and then loosely by DFT, which in a few left the potential's cell as it was.", "In our tests the cohesive energies of 22 transition metals missed by 0.4 eV per atom on average, and a compound carries its elements' errors in proportion.", "The states at the Fermi level are averaged over about 0.1 eV.", "A label such as Pt1 counts that element's sites, in the structure's order.", "Our list of phases has no other structure of this formula, so none was compared.", "r²SCAN puts grey tin, the reference for Sn, about 0.1 eV per atom too far below white tin, the metal (against the real difference in Mehl et al., arXiv:2010.07168). So a metal's formation energy can be about 0.1 eV too high for each Sn atom, as our fit to measured intermetallics also finds, with a wide scatter. That changes its energy above the hull only where elemental Sn is a competing phase.", "r²SCAN can give a metal moments that are too large, or that the real one lacks, and can choose the wrong order."], "caution": "Some of these results are doubtful; see the notes after them.", "structure": {"cell": {"a": 4.581, "c": 10.755}, "sites": [["Sr", "2g", 0, 0.5, 0.2556], ["Ti", "1a", 0, 0, 0], ["Pt", "1c", 0.5, 0.5, 0.5], ["Pt", "1d", 0, 0, 0.5], ["Pt", "2g", 0, 0.5, 0.8734], ["Sn", "1b", 0.5, 0.5, 0], ["Sn", "2g", 0, 0.5, 0.6282]], "relaxed_in": "r²SCAN", "before_relaxation": {"source": "a calculated one from the Alexandria database", "space_group": "P-4m2", "cell": {"a": 4.595, "c": 10.885}, "sites": [["Sr", "2g", 0, 0.5, 0.2555], ["Ti", "1a", 0, 0, 0], ["Pt", "1c", 0.5, 0.5, 0.5], ["Pt", "1d", 0, 0, 0.5], ["Pt", "2g", 0, 0.5, 0.8729], ["Sn", "1b", 0.5, 0.5, 0], ["Sn", "2g", 0, 0.5, 0.6286]]}}, "values": {"formation_energy_eV_per_atom": -0.845, "energy_above_hull_meV_per_atom": 81, "cohesive_energy_eV_per_atom": 4.92, "band_gap_eV": 0.0, "states_at_fermi_level_per_eV_per_atom": 0.46, "unenhanced_sommerfeld_coefficient_mJ_per_K2_per_mol_of_atoms": 1.08, "density_g_per_cm3": 10.0, "volume_Å3_per_atom": 22.57, "magnetic_order": "antiferromagnetic", "kind_of_order_is_decided_in_this_method": false, "net_moment_μB_per_formula_unit": 0.0, "formation_energy_with_spin_orbit_eV_per_atom": -0.822, "band_gap_with_spin_orbit_eV": 0.0, "states_at_fermi_level_with_spin_orbit_per_eV_per_atom": 0.47, "dimensions_of_bonding": 3, "is_polar": false, "nearest_neighbours_Å": {"Pt–Sn": 2.64, "Ti–Pt": 2.66, "Sr–Sn": 3.47}, "neighbours": {"Sr": "6 Sn (4 at 3.47 and 2 at 3.58 Å), 8 Pt (4 at 3.49 and 4 at 3.52 Å) and 2 Ti at 3.58 Å [1 more Sn at 4.01 Å]", "Ti": "4 Pt at 2.66 Å, 4 Sn at 3.24 Å and 4 Sr at 3.58 Å [distorted cuboctahedron]", "Pt1 and Pt2": "4 Sn at 2.67 Å, 4 Pt at 3.24 Å and 4 Sr at 3.49 Å", "Pt3": "3 Sn (1 at 2.64 and 2 at 2.66 Å), 2 Ti at 2.66 Å and 4 Sr at 3.52 Å", "Sn1": "4 Pt at 2.66 Å, 4 Ti at 3.24 Å and 4 Sr at 3.58 Å [distorted cuboctahedron]", "Sn2": "5 Pt (1 at 2.64 and 4 at 2.67 Å) and 4 Sr at 3.47 Å [1 more Sr at 4.01 Å]"}, "lowest_mixture_of_other_formulas": [{"formula": "SrPtSn", "space_group": "Pnma", "share_of_atoms": 0.42, "formation_energy_eV_per_atom": -0.934, "structure_is_from": "the Materials Project"}, {"formula": "SrPt2Sn2", "space_group": "P2_1/m", "share_of_atoms": 0.3, "formation_energy_eV_per_atom": -0.862, "structure_is_from": "OQMD"}, {"formula": "Ti3Pt5", "space_group": "Ibam", "share_of_atoms": 0.16, "formation_energy_eV_per_atom": -1.021, "structure_is_from": "the Materials Project"}, {"formula": "TiPtSn", "space_group": "F-43m", "share_of_atoms": 0.12, "formation_energy_eV_per_atom": -0.935, "structure_is_from": "the Materials Project"}], "energy_above_that_mixture_meV_per_atom": 81}, "notes_on_the_results": {"notes": ["The formation energy is relative to fcc Sr (ferromagnetic in r²SCAN, unlike the real metal; the moments lower that metal by about 8 meV per Sr atom), ω-Ti (lower in r²SCAN than its usual form), fcc Pt and grey Sn.", "The magnetic order is undecided, since the lowest states are too close to rank with confidence."]}, "run_times": {"relaxation_and_ground_state": ["The learned potential PET-MAD, first guess at the structure, which DFT may not use (10 atoms): 13 s on 4 vCPUs (Intel Xeon).", "Our DFT code, r²SCAN single point, 7 runs (10 atoms): from 25 s (75 k-points, spin-polarised) to 80 s (256 k-points, spin-polarised, light settings) on 4 vCPUs (Intel Xeon), summing to 5.7 min.", "Our DFT code, r²SCAN single point, 10 runs (spin-polarised): from 19 s (20 atoms, 100 k-points, light settings) to 2.0 min (40 atoms, 72 k-points, light settings) on 16 vCPUs, summing to 8.2 min.", "Our DFT code, r²SCAN relaxation (10 atoms, 192 k-points, spin-polarised, 6 steps): 25 s on 16 vCPUs (Intel Xeon).", "Our DFT code, r²SCAN single point with band energies (20 atoms, 256 k-points, bands at 75 k-points, spin-polarised): 3.0 min on 16 vCPUs (Intel Xeon).", "Our DFT code, r²SCAN single point with density of states (20 atoms, 50 k-points, 400-point k-mesh for the density of states, spin-polarised): 48 s on 16 vCPUs (Intel Xeon).", "Our DFT code, r²SCAN+SOC single point with density of states (20 atoms, 50 k-points, 400-point k-mesh for the density of states): 2.5 min on 16 vCPUs (Intel Xeon).", "Together these used 4.4 vCPU-hours."]}}